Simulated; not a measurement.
{"formula": "ScIn", "space_group": "P4/mmm", "property": "plasma frequency and Fermi velocity", "method": {"name": "r²SCAN", "program": "The DFT code and BoltzTraP2 26.3.1", "known_error": "In our tests on 28 metals, its plasma frequencies missed the measured ones by 13% in the median and were mostly too high, most of all in the magnets Fe and FeSn, at 1.7 and 2.6 times the measured."}, "notes": ["BoltzTraP2 interpolated the bands from 216 irreducible k-points. The sums over the Fermi surface are at 300 K, without spin–orbit coupling. The plasma frequency is Drude's, unscreened. All electrons are taken to have one mean free path λ, which isn't calculated. Correlations that make electrons heavier are left out.", "These are the figures of the magnetic order that is given, and can change much with that order.", "The remaining notes are on the crystal's structure and ground state.", "r²SCAN can give a metal moments that are too large, or that the real one lacks, and can choose the wrong order."], "caution": "The crystal's structure or ground state is in some doubt; see the notes after the results.", "structure": {"cell": {"a": 3.195, "c": 4.365}, "sites": [["Sc", "1a", 0, 0, 0], ["In", "1d", 0.5, 0.5, 0.5]], "relaxed_in": "r²SCAN", "starting_structure": "a calculated one from the Materials Project"}, "values": {"plasma_frequency_eV": 3.98, "rms_fermi_velocity_1e5_m_per_s": 4.98, "resistivity_times_mean_free_path_1e-16_ohm_m2": 17.6, "lowest_plasma_frequency_eV": 3.89, "highest_plasma_frequency_eV": 4.02, "resistivity_times_mean_free_path_along_best_axis_1e-16_ohm_m2": 16.8, "resistivity_times_mean_free_path_along_worst_axis_1e-16_ohm_m2": 19.6}, "ground_state": {"method": "r²SCAN", "program": "dft", "energy_above_hull_meV_per_atom": 0, "magnetic_order": "antiferromagnetic"}, "notes_on_the_results": {"notes": ["The plasma frequency is 4.02 eV in the ab plane and 3.89 along c, with a root mean square of 3.98. On their own k-mesh, these sums have 0.54 states per eV and atom at the Fermi level.", "The resistivity times λ is 16.8 × 10⁻¹⁶ Ω m² in the ab plane and 19.6 along c, with a harmonic mean of 17.6.", "The remaining notes are on the crystal's structure and ground state.", "Learned potentials relaxed some other structures of this formula and put them higher, and DFT didn't calculate them, so one may still be lower."]}, "run_times": {"this_property": ["r²SCAN single point with band energies, 3 runs (4 atoms, 2,560 k-points, spin-polarised): from 9 s (bands at 216 k-points) to 14 s (bands at 320 k-points) on 16 vCPUs, summing to 33 s.", "BoltzTraP2, band interpolation and Boltzmann transport, 2 runs (4 atoms, 8 bands): 16 s (93 irreducible k-points) and 16 s (216 irreducible k-points) on 4 vCPUs (Intel Xeon).", "Together these used 11 vCPU-minutes."]}}